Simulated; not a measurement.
{"formula": "TiMnCu4Zn2", "space_group": "P4/mmm", "property": "altermagnetism and spin splitting", "method": {"name": "r²SCAN", "program": "dft", "known_error": "Its classing of a given order agreed with a second analysis for all 137 antiferromagnets in our tests, so it is as sure as the calculated order and structure."}, "notes": ["The remaining notes are on the crystal's structure and ground state.", "r²SCAN can give a metal moments that are too large, or that the real one lacks, and can choose the wrong order."], "values": {"is_altermagnet": false, "largest_spin_moment_within_a_sphere_μB": 3.86}, "structure": {"cell": {"a": 4.233, "c": 5.789}, "sites": [["Ti", "1a", 0, 0, 0], ["Mn", "1d", 0.5, 0.5, 0.5], ["Cu", "4i", 0, 0.5, 0.2499], ["Zn", "1b", 0, 0, 0.5], ["Zn", "1c", 0.5, 0.5, 0]], "relaxed_in": "r²SCAN", "starting_structure": "a calculated one from the Open Quantum Materials Database"}, "ground_state": {"method": "r²SCAN", "program": "dft", "energy_above_hull_meV_per_atom": 38, "magnetic_order": "antiferromagnetic"}, "notes_on_the_results": {"notes": ["In the calculated order, spins are parallel out to 4.23 Å, and opposed in all of the Mn–Mn pairs at 5.79 Å and in none at 5.99 Å. The real crystal's pattern can be another.", "It isn't an altermagnet, since a translation takes one spin's atoms to the other's, which makes the two spins' bands the same at every k-point. None of the orders that were searched is one."]}}